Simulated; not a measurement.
{"formula": "ZrZn22", "space_group": "Fd-3m", "property": "plasma frequency and Fermi velocity", "method": {"name": "r²SCAN", "program": "The DFT code and BoltzTraP2 26.3.1", "known_error": "In our tests on 28 metals, its plasma frequencies missed the measured ones by 13% in the median and were mostly too high, most of all in the magnets Fe and FeSn, at 1.7 and 2.6 times the measured."}, "notes": ["BoltzTraP2 interpolated the bands from 560 irreducible k-points. The sums over the Fermi surface are at 300 K, without spin–orbit coupling. The plasma frequency is Drude's, unscreened. All electrons are taken to have one mean free path λ, which isn't calculated. Correlations that make electrons heavier are left out."], "values": {"plasma_frequency_eV": 3.6, "rms_fermi_velocity_1e5_m_per_s": 6.32, "resistivity_times_mean_free_path_1e-16_ohm_m2": 26.4}, "structure": {"origin_choice": 2, "cell": {"a": 13.916}, "sites": [["Zr", "8a", 0.125, 0.125, 0.125], ["Zn", "16c", 0, 0, 0], ["Zn", "16d", 0.5, 0.5, 0.5], ["Zn", "48f", 0.4856, 0.125, 0.125], ["Zn", "96g", 0.0616, 0.0616, 0.3194]], "relaxed_in": "r²SCAN", "starting_structure": "a measured one from the Crystallography Open Database"}, "ground_state": {"method": "r²SCAN", "program": "dft", "energy_above_hull_meV_per_atom": 7, "magnetic_order": "none"}, "notes_on_the_results": {"notes": ["On their own k-mesh, these sums have 0.18 states per eV and atom at the Fermi level."]}, "run_times": {"this_property": ["r²SCAN single point with band energies, 11 runs (46 atoms, 4×4×4 k-mesh): from 16 s (bands at 10 k-points) to 5.8 min (bands at 320 k-points) on 16 vCPUs (AMD EPYC), summing to 29 min.", "BoltzTraP2, band interpolation and Boltzmann transport, 6 runs (46 atoms): from 6 s (11 bands, 10 irreducible k-points) to 15 s (12 bands, 560 irreducible k-points) on 4 vCPUs (AMD EPYC), summing to 52 s.", "Together these used 7.8 vCPU-hours."]}}